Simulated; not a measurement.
{"title": "Ti dissolved in ZrB₂", "series": ["Guests in ZrB₂, between the sites", "Guests in ZrB₂, on the Zr site", "Ti in conducting borides, oxides and phosphides, between the sites", "Ti in conducting borides, oxides and phosphides, on a metal's site"], "method": "Plane-wave PAW DFT in our DFT code, in a neutral periodic cell of the ideal crystal, of fixed size, at 0 K, with no zero-point energy or spin–orbit coupling. The learned potential PET-OMat-S 1.0 proposed starting structures, and gives none of the values. r²SCAN relaxed them with quicker settings: a 2×2×2 k-mesh, a smearing of 0.2 eV, coarser grids, larger cores for a host's late metals, and plane waves that fade out around 390 eV. r²SCAN's energies are single points at those structures, on a 5×5×5 mesh (interpolated from a coarser one) with that cutoff at 390 eV and a search for lower electronic and magnetic states, and are extrapolated from a smearing of 0.1 eV to none. PBEsol, RPBE and optB86b-vdW gave single points on the coarse mesh, with spin only where r²SCAN has moments and with those structures stretched to each one's own lattice, and take r²SCAN's correction for the mesh.", "definitions": "A solution energy is that of putting one guest atom in the crystal, and is positive where that costs energy. The guest comes from hexagonal close-packed Ti. A removed host atom goes to a reservoir at either of two limits. Each is where the host meets that pure element (hexagonal close-packed Zr; α-rhombohedral B) or, if that comes first, where the other element's vacancies cost nothing. Each method has its own limits, which are named as in r²SCAN. These are outer bounds, which ignore antisites, the host's other compounds and any that the guest would form. A relaxation volume is by how much the defect would swell the crystal at a fixed shape (which the bulk modulus also assumes), from the cell's pressure. The strain energy is roughly what that swelling would take off the solution energy, and hasn't been taken off. A route's highest saddle includes the making of any vacancy, and so is its activation energy in equilibrium, along its easiest direction. Routes and sites that aren't listed aren't compared, and may be lower.", "known_errors": "These solution energies haven't been checked against measurements. Interstitials' barriers in compounds haven't been checked against measurements. In compounds, activation energies were on average 51% off the measured ones, and 9 of 10 were too high. That misses our mark for the values. In tests, a final mesh 1.6 times as dense moved 9 solution energies by 0.03 eV on average (0.9% of their size, and 0.06 eV at most). Cells of twice the size moved 15 solution energies by 0.05 eV on average (1.4% of their size, and 0.19 eV at most). VASP in our DFT code's place moved 9 solution energies by 0.01 eV on average (0.3% of their size, and 0.03 eV at most).", "doubts": ["Some of these results are doubtful; see the notes after them."], "host": {"name": "ZrB₂", "structure": "AlB₂ type", "space_group": "P6/mmm (191)", "r²SCAN lattice constants, Å": [3.168, 3.168, 3.551], "r²SCAN bulk modulus, GPa": 243, "supercell": "192 sites, at least 12.67 Å from their images", "formation energy, eV per atom": {"r²SCAN": -1.07, "PBEsol": -1.08, "RPBE": -1.0, "optB86b-vdW": -1.05}, "r²SCAN mean Bader charges, e": {"Zr": 1.65, "B": -0.83}, "r²SCAN chemical potentials, in eV from the pure elements'": {"Zr-rich": {"Zr": 0.0, "B": -1.6}, "B-rich": {"Zr": -3.2, "B": 0.0}}}, "sites": {"on the Zr site": {"solution energy, eV": {"against pure Zr": {"r²SCAN": 0.29, "PBEsol": 0.3, "RPBE": 0.28, "optB86b-vdW": 0.3}, "Zr-rich": {"r²SCAN": 0.29, "PBEsol": 0.3, "RPBE": 0.28, "optB86b-vdW": 0.3}, "B-rich": {"r²SCAN": -2.91, "PBEsol": -2.94, "RPBE": -2.71, "optB86b-vdW": -2.86}}, "agreement": "r²SCAN, PBEsol, RPBE and optB86b-vdW put its value against pure Zr from 0.28 to 0.30 eV, a spread of 7% of r²SCAN's value.", "in r²SCAN": {"guest's nearest atoms' distances, Å": {"B": [2.51, 2.51, 2.51, 2.51, 2.51, 2.51, 2.51, 2.52, 2.52, 2.52, 2.52, 2.52], "Zr": [3.16, 3.16, 3.16, 3.16, 3.16, 3.16]}, "guest's Bader charge, e": 1.51, "guest's Bader volume, Å³": 9.4, "guest's moment, μB": 0.0, "relaxation volume, Å³": -4.6, "those distances in the perfect crystal, Å": {"B": [2.55, 2.55, 2.55, 2.55, 2.55, 2.55, 2.55, 2.55, 2.55, 2.55, 2.55, 2.55], "Zr": [3.17, 3.17, 3.17, 3.17, 3.17, 3.17]}, "guest's distance from the site, Å": 0.0, "largest move of a host atom, Å": 0.04, "strain energy of the fixed cell, eV": 0.01, "atoms around the guest (x y z from it, Å)": "B 1.56 0.90 1.75; B 0.00 1.81 1.75; B -1.57 -0.90 1.75; B 1.56 0.90 -1.75; B 0.00 1.81 -1.75; B 0.00 -1.81 1.75; B -1.57 -0.90 -1.75; B 1.57 -0.90 1.75; B 0.00 -1.81 -1.75; B -1.57 0.90 1.75; B 1.57 -0.90 -1.75; B -1.57 0.90 -1.75; Zr 3.16 0.00 0.00; Zr 1.58 -2.73 0.00; Zr -1.58 2.73 0.00; Zr 1.58 2.73 0.00; Zr -3.16 0.00 0.00; Zr -1.58 -2.73 0.00"}}, "added, as an interstitial": {"solution energy, eV": {"r²SCAN": 10.96, "PBEsol": 11.02, "RPBE": 10.85, "optB86b-vdW": 10.81}, "agreement": "r²SCAN, PBEsol, RPBE and optB86b-vdW put it from 10.81 to 11.02 eV, a spread of 2% of r²SCAN's value.", "in r²SCAN": {"form": "The guest lies off the sites, 1.07 Å from the nearest. Empty or shared site: Zr (1.1 Å from the guest). An atom of Zr lies off the sites, 1.93 Å from the guest.", "guest's nearest atoms' distances, Å": {"Zr": [1.93], "B": [2.12, 2.12, 2.12, 2.12, 2.12, 2.12]}, "guest's Bader charge, e": 0.8, "guest's Bader volume, Å³": 8.8, "guest's moment, μB": 0.0, "relaxation volume, Å³": 24.4, "atoms around the guest (x y z from it, Å)": "Zr 0.00 0.00 1.93; B 0.00 1.92 -0.90; B 1.66 0.96 -0.90; B -1.66 -0.96 -0.90; B -1.66 0.96 -0.90; B 0.00 -1.92 -0.90; B 1.66 -0.96 -0.90; Zr 0.00 0.00 -2.68; Zr -1.54 2.67 1.07; Zr 3.09 0.00 1.07; Zr -3.09 0.00 1.07; Zr 1.54 -2.67 1.07; Zr 1.54 2.67 1.07; Zr -1.54 -2.68 1.07", "strain energy of the fixed cell, eV": 0.23}}}, "compared": {"Zr-rich": {"lowest of these sites": {"r²SCAN": "Zr site", "PBEsol": "Zr site", "RPBE": "Zr site", "optB86b-vdW": "Zr site"}, "each route's highest saddle over the guest on its lowest site, eV": {"as an interstitial": {"r²SCAN": 11.58, "PBEsol": 11.42, "RPBE": 11.38, "optB86b-vdW": 11.28}, "by Zr vacancies": {"r²SCAN": 10.98, "PBEsol": 11.63, "RPBE": 10.62, "optB86b-vdW": 11.12}}, "lowest of these routes": {"r²SCAN": "by Zr vacancies", "PBEsol": "as an interstitial", "RPBE": "by Zr vacancies", "optB86b-vdW": "by Zr vacancies"}}, "B-rich": {"lowest of these sites": {"r²SCAN": "Zr site", "PBEsol": "Zr site", "RPBE": "Zr site", "optB86b-vdW": "Zr site"}, "each route's highest saddle over the guest on its lowest site, eV": {"as an interstitial": {"r²SCAN": 14.78, "PBEsol": 14.66, "RPBE": 14.37, "optB86b-vdW": 14.44}, "by Zr vacancies": {"r²SCAN": 7.78, "PBEsol": 8.39, "RPBE": 7.63, "optB86b-vdW": 7.96}}, "lowest of these routes": {"r²SCAN": "by Zr vacancies", "PBEsol": "by Zr vacancies", "RPBE": "by Zr vacancies", "optB86b-vdW": "by Zr vacancies"}}}, "notes_on_the_results": {"doubts": ["The route as an interstitial has doubts, which its own record lists.", "The route by Zr vacancies has doubts, which its own record lists."]}, "run_times": ["r²SCAN relaxation of the perfect supercell, in our DFT code (192 atoms): 78 s on 16 vCPUs (AMD EPYC).", "r²SCAN single points at the full cutoff, on the fine mesh with a search for lower electronic states, and on the coarse mesh, in our DFT code, 2 runs (192 atoms): 706 to 2,647 s each on 16 vCPUs (Intel Xeon).", "single points in PBEsol, RPBE, optB86b-vdW, in our DFT code, 2 runs (192 atoms): 213 to 275 s each on 8 vCPUs (AMD EPYC, Intel Xeon).", "relaxations of a reference crystal or molecule in each functional, in our DFT code, 8 runs (2 to 36 atoms): 6 to 49 s each on 8 vCPUs (AMD EPYC).", "a search for single sites' forms with the learned potential PET-OMat-S 1.0, which only proposes structures (192 atoms): 98 s on 4 vCPUs (Intel Xeon).", "r²SCAN relaxations of one site, in our DFT code (192 atoms): 338 s on 8 vCPUs (Intel Xeon).", "a search for forms and paths with the learned potential PET-OMat-S 1.0, which only proposes structures (193 atoms): 1,315 s on 8 vCPUs (Intel Xeon).", "a stretch of the search for the lowest path, which is many r²SCAN relaxations and elastic bands, in our DFT code, 9 runs (193 atoms): 2,984 to 4,605 s each on 16 vCPUs (AMD EPYC, Intel Xeon).", "a stretch of the search for the lowest path, which is many r²SCAN relaxations and elastic bands, in our DFT code (193 atoms): 415 s on one H100.", "r²SCAN single points at the full cutoff, on the fine mesh with a search for lower electronic states, and on the coarse mesh, in our DFT code, 4 runs (193 atoms): 33 to 83 s each on one H100.", "single points in PBEsol, RPBE, optB86b-vdW, in our DFT code (193 atoms): 45 s on one H100.", "single points in HSE06, in our DFT code (193 atoms): 213 s on one H100."]}